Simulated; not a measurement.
{"formula": "Bi2O2Se", "space_group": "C2/c", "property": "orbital make-up of the electronic states", "method": {"name": "r²SCAN+rVV10, with Löwdin's projections of the states", "program": "our DFT code", "known_error": "In our tests on 61 crystals, our DFT code and VASP agreed within 0.05 eV on a centre and 1 point on a share nine times in ten, but another choice of orbitals often changes a share by 10 to 60% of itself, and typically moves a centre by 0.1 eV, or by 0.3 for an early metal's d and 0.7 for a metal's p."}, "notes": ["Our DFT code projects the states on free atoms' orbitals, made orthogonal by Löwdin's method, and our own script averages over energy, so counts and shares are approximate.", "A shell's centre is the mean energy of the middle 80% of its filled states, over all its element's atoms, and its marks are the means around their 10% and 90% points. Its count includes its share of the bonds, so a formally empty shell has one too.", "What a shell has below the lowest energy that is counted, as in the 2s bands of N, O and F, is left out, so its count can be short.", "Energies are from the valence-band top, and states are counted down to −12 eV, or −17 for Bi 6s. A shell may have gaps between its marks, so its centre is a mean and needn't be a level. Weight in a distant band can pull a mark far out, and the centre too.", "The shares of the highest filled and the lowest empty state are means over any states that are degenerate with them. Those within 0.3 eV can differ, since a flatter band nearby can outweigh that state.", "The rest of the states lies in shells that aren't named, such as most elements' outer s, or in no orbital, as between the atoms.", "These states are calculated without spin–orbit coupling, which would split Bi 6p and Se 4p.", "The remaining notes are on the crystal's structure and ground state.", "Without spin–orbit coupling, the gap in r²SCAN+rVV10 of a compound of Pb, Bi or Po can be far wider than the real one, as it is in PbTe and Bi₂Te₃.", "With spin–orbit coupling a gap in r²SCAN+rVV10 is usually too narrow, so it needn't be nearer the real one than the gap without."], "caution": "The crystal's structure or ground state is in some doubt; see the notes after the results.", "values": {"filled_shells": {"Bi 6s": {"electrons_per_atom": 1.8, "centre_eV": -9.14, "lower_mark_eV": -11.2, "upper_mark_eV": -1.7}, "Bi 6p": {"electrons_per_atom": 1.6, "centre_eV": -3.68, "lower_mark_eV": -5.5, "upper_mark_eV": -1.3}, "O 2p": {"electrons_per_atom": 5.0, "centre_eV": -3.12, "lower_mark_eV": -6.1, "upper_mark_eV": -1.1}, "Se 4p": {"electrons_per_atom": 4.7, "centre_eV": -1.52, "lower_mark_eV": -4.5, "upper_mark_eV": -0.3}}, "shares_within_0.3_eV_of_the_valence_band_top_percent": {"Se 4p": 64, "O 2p": 20, "Bi 6s": 8, "Bi 6p": 7, "the rest": 2}, "shares_within_0.3_eV_of_the_conduction_band_bottom_percent": {"Bi 6p": 72, "O 2p": 7, "Se 4p": 6, "Bi 6s": 1, "the rest": 15}, "shares_of_the_highest_filled_state_percent": {"Se 4p": 60, "O 2p": 23, "Bi 6s": 10, "Bi 6p": 7, "the rest": 2}, "shares_of_the_lowest_empty_state_percent": {"Bi 6p": 72, "O 2p": 9, "Se 4p": 4, "the rest": 15}}, "structure": {"cell": {"a": 9.985, "b": 6.789, "c": 6.963, "beta": 123.51}, "sites": [["Bi", "8f", 0.1355, 0.1845, 0.1679], ["O", "8f", 0.1146, 0.0965, 0.4808], ["Se", "4e", 0, 0.576, 0.25]], "relaxed_in": "r²SCAN+rVV10", "starting_structure": "a calculated one from the Alexandria database"}, "ground_state": {"method": "r²SCAN+rVV10", "program": "our DFT code", "energy_above_hull_meV_per_atom": 127, "magnetic_order": "none"}, "notes_on_the_results": {"notes": ["The remaining notes are on the crystal's structure and ground state.", "The crystal lies 127 meV per atom above another structure of this formula, one from the Materials Project in space group I4/mmm."]}, "run_times": {"this_property": ["Our DFT code, r²SCAN+rVV10 single point with density of states (10 atoms, 5×5×5 k-mesh, 12×12×12 k-mesh for the density of states): 18 s on 16 vCPUs (AMD EPYC)."]}}